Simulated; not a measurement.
{"formula": "Ag2Br2F", "space_group": "Pnma", "property": "Bader charges", "method": {"name": "r²SCAN, with Bader's analysis of the density", "program": "our DFT code", "known_error": "In our tests on over 100 crystals, our DFT code's and VASP's mean charges of an element differed by 0.01 e in the median, and by about 0.3 e at most, in perchlorates, where our DFT code's match a calculation with all the electrons."}, "notes": ["A Bader charge is not an oxidation state: in a salt it's usually smaller, and in an alloy it also counts how the atoms share the space.", "Our own script averages the atoms' charges, and gives any maximum of the density on a bond between two like atoms of a non-metal or metalloid to those atoms.", "Electrons between the atoms, as in an electride, count as an atom's unless the density has a maximum there."], "caution": "The crystal's structure or ground state is in some doubt; see the notes after the results.", "values": {"mean_charges_e": {"Ag": 0.73, "Br": -0.38, "F": -0.71}, "mean_basin_volumes_Å3": {"Ag": 18.3, "Br": 30.0, "F": 15.1}}, "structure": {"cell": {"a": 7.202, "b": 5.991, "c": 10.367}, "sites": [["Ag", "4c", 0.0434, 0.25, 0.2296], ["Ag", "4c", 0.1434, 0.25, 0.5755], ["Br", "4c", 0.321, 0.25, 0.0574], ["Br", "4c", 0.459, 0.25, 0.7073], ["F", "4c", 0.2771, 0.25, 0.3884]], "relaxed_in": "r²SCAN", "starting_structure": "a calculated one from the Alexandria database"}, "ground_state": {"method": "r²SCAN", "program": "our DFT code", "energy_above_hull_meV_per_atom": 22, "magnetic_order": "none"}, "notes_on_the_results": {"notes": ["The remaining notes are on the crystal's structure and ground state.", "By the formula's charges, there are holes on its Ag or its anions, which r²SCAN may spread too far. So the real crystal may have moments or a gap, as most other salts with such holes do in our calculations."]}, "run_times": {"this_property": ["Our DFT code, r²SCAN single point with Bader charges (20 atoms, 224 k-points): 33 s on 16 vCPUs (Intel Xeon)."]}}